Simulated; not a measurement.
{"fragment": "CHCHC", "formula": "C3H2", "face": "Rh(111)", "about": "Part of a network of reactions for the thermal atomic layer deposition of Rh on itself. The slab was cut from the crystal at rev-vdW-DF2's lattice (a = 3.811 Å), and is 6.6 Å thick, with its lowest 50% of atoms held. In rev-vdW-DF2's tests of this slab with Cl, CO and an adatom, a finer k-mesh than the energies' moved an energy of adsorption by up to 0.01 eV (0.6%), a wider cell (where the site was the same) by 0.04 eV (2.1%), and more held layers by 0.06 eV (3.0%), where the percentages are of those energies' mean size. The clean slab has no moment in rev-vdW-DF2, but r²SCAN+rVV10 has a magnetic state that is 3 meV an atom lower, which isn't used.", "method": "Plane-wave PAW DFT. rev-vdW-DF2 made the structures and vibrations, from starts that learned potentials proposed, and r²SCAN+rVV10, optB88-vdW and RPBE are single points on those structures. optB88-vdW is close kin to rev-vdW-DF2, so their agreement shows little, and RPBE has no dispersion, so it binds large fragments too weakly. A star marks what is adsorbed. Each fragment is alone in its cell on a clean face, where a film that grows is crowded and rough. Energies are electronic, with no zero-point energy unless they say so. The slab is Rh64, with its lowest 32 atoms held, in a cell of 1.01 nm² by 22.5 Å, with a dipole correction. Its k-mesh is 2×2 shifted for structures and 3×3 shifted for energies, which are extrapolated from a Gaussian smearing of 0.2 eV. Each energy had a search for lower electronic states. rev-vdW-DF2's also tested for a magnet, and the other methods have spin only where it found one. Free molecules and solids were relaxed in rev-vdW-DF2 too, in cells and meshes of their own, and each method has one cutoff for them and the slab. Atoms count as bonded within 1.22 times the sum of their covalent radii plus 0.1 Å, and hollows of different stacking aren't told apart. Wavenumbers are with the slab held still, so by the reduced mass the stretch of a bond to one of its atoms is too low, by up to about half where that atom is much the lighter.", "search": "The learned potential PET-MAD relaxed 48 starts, which were made by docking it at random sites. It then tried 32 changes to the lowest. Another learned potential relaxed 96 more starts. DFT relaxed 2 of the proposed structures.", "known_errors": ["Against 9 binding energies of H, O and small molecules on Ru, Rh and Ir, derived from measurements, the mean absolute error was 0.33 eV (29% of the mean size) in rev-vdW-DF2, 0.49 (43%) in r²SCAN+rVV10, 0.33 (29%) in optB88-vdW and 0.29 (25%) in RPBE. In rev-vdW-DF2, all of them were too strong. RPBE's error is mostly that of NH₃ and two alkanes, which it binds too weakly or not at all. In rev-vdW-DF2, 7 differences between them of over 0.2 eV (0.61 on average) were 25% off, and 100% had the right sign. So rev-vdW-DF2 missed our pass mark (0.2 eV and 25%, with differences under 50% off and 85% right in sign). Trends between faces are barely tested. No measured case had a halogen, a precursor or a large ligand, or was on Mo or a compound.", "A random 75 early fragments were searched again, about three times as hard and from another seed. In rev-vdW-DF2 that found a state over 0.1 eV lower (3% of a mean formation energy) in 6 of them, by at most 0.8 eV. The larger ones among them had had about 50 to 65 starts on PET-MAD, where later ones have 112."], "first_starts_that_became_something_else_on_PET-MAD": {"cyclo[CCHCH]*": 1}, "formation_energy_eV": {"reaction": "3 CH4(g) → CHCHC* + 5 H2(g)", "rev-vdW-DF2": 3.11, "r²SCAN+rVV10": 3.33, "optB88-vdW": 3.22, "RPBE": 4.23, "range": "1.12 eV, 32% of their mean size (0.22 eV without RPBE)", "signs": "agree"}, "in_rev-vdW-DF2": {"bonded": "C to 3 Rh; C to 1 Rh; C to 2 Rh", "bonds_to_the_slab_Å": {"C1–Rh(s)": [1.94, 1.96, 2.08], "C2–Rh(s)": [2.21], "C4–Rh(s)": [2.01, 2.23]}, "own_bonds_Å": {"C1–C2": 1.44, "C2–H3": 1.1, "C2–C4": 1.43, "C4–H5": 1.1}, "bader_charge_e": -0.47, "bader_charges_e": {"C1": -0.34, "C2": -0.04, "H3": 0.07, "C4": -0.22, "H5": 0.06}, "work_function_eV": {"clean": 5.43, "with_it": 4.99}, "d_band_centre_of_the_bonded_atoms_when_clean_eV": -1.77, "largest_move_of_a_slab_atom_Å": 0.14, "wavenumbers_cm-1": "200 255 327 420 466 497 636 742 869 1030 1118 1182 1288 2959 3023", "poses_and_their_eV_above_it_on_the_structures_mesh": [["C to 3 Rh; C to 1 Rh; C to 2 Rh", 0.0], ["C to 3 Rh; C to 1 Rh; C to 2 Rh", 0.05]], "structure_Å": "C1 0.00 0.00 1.21; C2 -0.73 -0.81 2.13; H3 -1.22 -0.39 3.02; C4 -0.96 -2.16 1.72; H5 -1.60 -2.77 2.38; Rh(s) -1.58 -0.76 0.09; Rh(s) -0.12 1.62 0.12; Rh(s) 1.32 -0.79 0.02; Rh(s) -0.12 -3.09 0.14"}, "run_times": ["a search for a fragment's poses with the learned potential PET-MAD (69 atoms): 176 s on 16 vCPUs (AMD EPYC).", "relaxations with a learned potential, and not DFT (69 atoms): 11 s on one shared H100.", "rev-vdW-DF2 relaxation of a slab, 3 runs (64 to 69 atoms): 27 to 71 s each on 16 vCPUs (AMD EPYC).", "rev-vdW-DF2 single point on a slab, with a search for lower electronic states, 3 runs (64 to 69 atoms): 21 to 254 s each on 16 vCPUs (AMD EPYC).", "r²SCAN+rVV10 single point on a slab, with a search for lower electronic states, 2 runs (64 to 69 atoms): 103 to 149 s each on 16 vCPUs (AMD EPYC).", "optB88-vdW single point on a slab, with a search for lower electronic states, 2 runs (64 to 69 atoms): 43 to 48 s each on 16 vCPUs (AMD EPYC).", "RPBE single point on a slab, with a search for lower electronic states, 2 runs (64 to 69 atoms): 26 to 30 s each on 16 vCPUs (AMD EPYC).", "rev-vdW-DF2 force constants of an adsorbate by finite differences in the DFT code (69 atoms): 346 s on 16 vCPUs (AMD EPYC)."]}